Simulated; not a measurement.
{"formula": "Ba2Ni2Ge", "space_group": "R-3m", "property": "band gap", "method": {"name": "HSE06, without phonons or spin–orbit coupling", "program": "dft", "known_error": "In our tests HSE06 closed several narrow gaps, of up to 0.3 eV, and an optical one of 0.75 eV. A zero can also be false where the real crystal has a lower symmetry."}, "notes": ["The remaining notes are on the crystal's structure and ground state.", "r²SCAN+rVV10 can give a metal moments that are too large, or that the real one lacks, and can choose the wrong order."], "caution": "The crystal's structure or ground state is in some doubt; see the notes after the results.", "structure": {"cell": {"a": 4.138, "c": 27.609}, "sites": [["Ba", "6c", 0, 0, 0.4277], ["Ni", "6c", 0, 0, 0.3185], ["Ge", "3a", 0, 0, 0]], "relaxed_in": "r²SCAN+rVV10", "starting_structure": "a calculated one from the Alexandria database"}, "values": {"band_gap_eV": 0.0}, "ground_state": {"method": "r²SCAN+rVV10", "program": "dft", "energy_above_hull_meV_per_atom": 95, "band_gap_eV": 0.0, "magnetic_order": "ferromagnetic", "kind_of_order_is_decided_in_this_method": false}, "notes_on_the_results": {"notes": ["Neither spin has a gap at the Fermi level in HSE06.", "The remaining notes are on the crystal's structure and ground state.", "The magnetic order is undecided, since a rougher run with opposed spins, which are slight within the atomic spheres, ended near or below parallel spins and wasn't followed up."]}, "run_times": {"this_property": ["HSE06 single point with band energies (5 atoms, 121 k-points, bands at 11 k-points, spin-polarised): 54 s on 16 vCPUs (AMD EPYC)."]}}